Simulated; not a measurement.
{"formula": "CaYGaO4", "space_group": "Pnma", "property": "refractive index and optical absorption", "method": {"name": "r²SCAN by independent particles, moved to HSE06's gap, without excitons, local fields, phonons or spin–orbit coupling", "program": "dft", "known_error": "In our tests on 54 crystals with direct gaps over 1.2 eV, it missed the refractive index measured below the gap by 3% on average, while Abbe numbers were about a quarter too high, and absorption near the edge was often only half the measured."}, "notes": ["The remaining notes are on the crystal's structure and ground state.", "The gap in r²SCAN is typically 20 to 30% too narrow, by our tests."], "structure": {"cell": {"a": 11.355, "b": 6.56, "c": 5.284}, "sites": [["Ca", "4a", 0, 0, 0], ["Y", "4c", 0.2221, 0.25, 0.497], ["Ga", "4c", 0.4031, 0.25, 0.9411], ["O", "4c", 0.0524, 0.25, 0.7068], ["O", "4c", 0.3994, 0.25, 0.2826], ["O", "8d", 0.17, 0.5323, 0.2712]], "relaxed_in": "r²SCAN", "starting_structure": "a calculated one from the Materials Cloud three-dimensional crystals database, as copied in the data set Massive Atomic Diversity"}, "values": {"refractive_index_at_long_wavelengths": 1.8, "electronic_permittivity": 3.23, "refractive_index_at_589_nm": 1.82, "refractive_index_at_589_nm_by_polarisation": {"along a": 1.82, "along b": 1.83, "along c": 1.83}, "birefringence_at_long_wavelengths": 0.007, "birefringence_at_589_nm": 0.007, "abbe_number": 46, "onset_of_direct_absorption_at_1_per_μm_eV": 5.4, "onset_above_band_gap_eV": 0.02, "onset_of_direct_absorption_at_10_per_μm_eV": 6.31, "direct_absorption_at_589_nm_per_μm": 0, "efficiency_of_an_ideal_solar_cell_0.5_μm_thick_by_direct_absorption_percent": 0.0}, "ground_state": {"method": "r²SCAN", "program": "dft", "energy_above_hull_meV_per_atom": 0, "magnetic_order": "none"}, "notes_on_the_results": {"notes": ["Every transition is moved up by 1.07 eV, which makes the least direct gap 5.38 eV, as in HSE06. That is also its band gap.", "The transition across r²SCAN's least direct gap, at Γ, is allowed: its Kane energy 2|p|²/m is 3.7 eV, as a mean over polarisations (6.2 along a, 5.0 along b and 0.00 along c). That is summed over the 2 transitions within about 0.03 eV of the lowest.", "Some polarisation reaches 1 per μm at 5.39 eV, and at 5.55 eV all of them do, a spread of 0.16 eV. By axis, it is first reached at 5.39 eV along a, 5.39 eV along b and 5.55 eV along c.", "Up to 12 eV, the mean ε₂, smoothed, has peaks of 5.2 at 8.7 eV and 3.8 at 10.9 eV.", "The onsets share the error of HSE06's gap. In our tests on crystals other than halides to which it gave 4 to 6 eV, HSE06 missed 14 measured band gaps by 0.4 eV on average, nearly always too narrow, and 28 edges of absorption by as much, either way."]}, "run_times": {"this_property": ["HSE06 single point (28 atoms, 18 k-points): 48 s on 16 vCPUs (AMD EPYC).", "r²SCAN single point with independent-particle optics, 2 runs (28 atoms, 48 k-points): 51 s (1 k-point for the optics, 89 empty bands) and 12 min (124 empty bands) on 4 vCPUs (Intel Xeon).", "Together these used 63 vCPU-minutes."]}}